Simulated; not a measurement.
{"formula": "BaCu2S2", "space_group": "I4/mmm", "property": "large polarons", "method": {"name": "r²SCAN, by Fröhlich's model and Feynman's solution of it, from the band masses, the Born charges and the vibrations at Γ", "program": "dft", "known_error": "In our tests on six simple semiconductors and halides, the electrons' coupling lay within 20% of the value that follows from measurements in five (listed by Devreese, arXiv:cond-mat/0004497) and was half of it in CuCl (whose measured phonon we took from memory), and holes, edges of d or f bands and compounds of Pb, Bi or Po weren't tested."}, "notes": ["Masses are in electron masses, at the polar phonons' energy from each band edge, and α is the Fröhlich coupling. The model leaves out short-range forces, which can trap a carrier whatever its α.", "Here k is in the reciprocal vectors of the cell that is given.", "The remaining notes are on the crystal's structure and ground state.", "A real form can lie above another if it is made at high pressure or temperature. DFT can also misrank two forms, as r²SCAN puts rutile above anatase, and hcp Co above bcc.", "r²SCAN puts Cu's and Ag's filled d levels too high, so such a compound's gap is typically 0.6 to 1.1 eV too narrow, and can close."], "caution": "Some of these results are doubtful; see the notes after them.", "values": {"electron_frohlich_coupling": 1.03, "electron_polaron_binding_meV": 28, "electron_polaron_mass_m_e": 0.37, "hole_frohlich_coupling": null, "hole_polaron_binding_meV": null, "hole_polaron_mass_m_e": null, "mean_longitudinal_polar_phonon_meV": 27}, "structure": {"cell": {"a": 3.888, "c": 12.639}, "sites": [["Ba", "2a", 0, 0, 0], ["Cu", "4d", 0, 0.5, 0.25], ["S", "4e", 0, 0, 0.3599]], "relaxed_in": "r²SCAN", "starting_structure": "a calculated one from the Materials Project"}, "ground_state": {"method": "r²SCAN", "program": "dft", "energy_above_hull_meV_per_atom": 19, "magnetic_order": "none"}, "notes_on_the_results": {"notes": ["ε∞ is 8.38 and ε₀ is 22.7, and 1/ε∞ − 1/ε₀, as a mean over directions, is 0.0753. The longitudinal polar modes that screen most lie at about 28 meV.", "Electrons, at Γ: the conductivity mass is 0.29, and α uses ⟨√m⟩² = 0.36. Summed over the polar modes, α is 1.03, and with a mean phonon of 27 meV the length √(ħ/2mω) is 20.0 Å. The polaron is bound by 27.9 meV, and its mass is 0.37. With the band's anisotropy, the coupling is taken to add to the polaron's mass as α = 1.27 would in a round band. By direction and band, the masses run from about 0.20 to 2.0 or more, so one mass stands for them only roughly.", "Holes, at Γ: the conductivity mass is 0.76, and α uses ⟨√m⟩² = 0.88, over 2 bands. Summed over the polar modes, α is 1.62, and with a mean phonon of 27 meV the length √(ħ/2mω) is 12.8 Å. The polaron is bound by 44.1 meV, and its mass is 1.2. With the band's anisotropy, the coupling is taken to add to the polaron's mass as α = 2.36 would in a round band. The bands' mixing, which is left out, would make the polaron heavier. By direction and band, the masses run from about 0.20 to 6.3 or more, so one mass stands for them only roughly. None of these numbers for the holes counts as a value, since in r²SCAN another valley at a point near k = (0.11, 0.11, 1), or a flat stretch of the band, lies within 0.05 eV of their edge, and the model leaves that out.", "With so narrow a calculated gap, ε∞ and a light band's mass can be far off, and the polarons' values with them.", "The remaining notes are on the crystal's structure and ground state.", "The crystal lies 19 meV per atom above another structure of this formula, one from our own calculations in space group P2_1/c.", "Another structure of this formula, a measured one (COD 1521193) in space group Pnma, lies 9 meV per atom below the crystal."]}, "run_times": {"this_property": ["r²SCAN DFPT Γ-point phonons, permittivity and Born charges with their ground state (5 atoms, 400 k-points, 2,025-point k-mesh for the density and further k-points of its own for the field's response): 40 s on 16 vCPUs (AMD EPYC).", "r²SCAN single point with band energies, 4 runs (5 atoms, 243 k-points): from 7 s (bands at 11 k-points) to 13 s (bands at 49 k-points) on 4 vCPUs (AMD EPYC), summing to 37 s.", "Together these used 13 vCPU-minutes."]}}